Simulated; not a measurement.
{"title": "HCl replacing OH on (*O)₂Si(OH)₂, on amorphous SiO₂ with 4.1 OH per nm², at site 2", "sort": "exchange of an end group", "process": "chemical etching, by neutral molecules or atoms in a vacuum, with no ions, light or solvent", "equation": "(*O)₂Si(OH)₂ + HCl(g) → (*O)₂SiCl(OH) + H₂O(g)", "notation": "A star marks an atom that is bound to the rest of the solid, a dot a dangling bond, and (g) one molecule or atom in the gas.", "surface": "amorphous SiO₂ with 4.1 OH per nm². The values are those of this slab's site 2 alone, and a glass's other sites can differ widely, even with the same formula.", "molecules": ["HCl, hydrogen chloride"], "series": [{"series": "A molecule breaks one of a surface atom's bonds (the proton's relay: none; the surface: amorphous SiO₂ with 4.1 OH per nm²; the site: 2; the bond: to OH; the atom's end groups: (OH)₂; the atom's bonds to the solid: 2)", "what_changes": "the etchant", "here": "HCl"}, {"series": "A molecule breaks one of a surface atom's bonds (the etchant: HCl; the proton's relay: none; the surface: amorphous SiO₂ with 4.1 OH per nm²; the site: 2; the atom's bonds to the solid: 2; the kind of bond: an end group's)", "what_changes": "the atom's end groups", "here": "(OH)₂, bond to OH"}, {"series": "A molecule breaks one of a surface atom's bonds (the etchant: HCl; the proton's relay: none; the atom's end groups: (OH)₂; the atom's bonds to the solid: 2; the kind of bond: an end group's)", "what_changes": "the surface and its site", "here": "amorphous SiO₂ with 4.1 OH per nm²; site 2; (*O)₂Si(OH)₂; bond to OH"}], "method": {"slab": "The slab was cut from a glass that the learned potential PET-MAD-S 1.6 quenched from the melt, and that r²SCAN+rVV10 relaxed to zero stress. Its lower part is held, and the cut bonds there are capped with H or OH. That potential chose which silanols to condense, and annealed the top, and r²SCAN+rVV10 then chose among several forms. For this record DFT relaxed all but the 34 held atoms of the slab's 101 (Si₂₉H₁₂O₆₀), in a periodic cell of 12.05 by 12.04 Å at 91° (1.45 nm²) that is 25 Å high.", "dft": "Plane-wave PAW DFT, with a cutoff of 540 eV (around which the plane waves fade out), the Γ point alone, Gaussian smearing of 0.01 eV and a dipole correction. Each gas is one molecule in a box, at the same cutoff. Structures were converged on r²SCAN+rVV10's own forces, to 0.03 eV/Å unless a doubt says otherwise, by our optimiser, in which a learned potential only chooses the next point. Each energy is then a single point with a search for lower electronic states, magnetic ones included. The values in HSE06-D3(BJ), rev-vdW-DF2, RPBE and ωB97M-V are such single points on r²SCAN+rVV10's structures, and not those methods' own minima or saddles. RPBE has no dispersion term, so can put a state that dispersion binds, as it does a large adsorbed molecule, far too high.", "search": "Paths were searched with the potential PET-MAD (PET-MAD-S 1.6, learned from r²SCAN without spin), with D3(BJ) added. From 2 choices of reacting atoms it relaxed 179 poses with the bonds half made, tried to climb from 30 of them to saddles, and drove the bonds from 16 other starts, and found 14 paths, repeats included. 6 of the lowest paths were then tried in DFT. The record gives one that runs downhill from the gas if there is one, and otherwise the lowest, preferring those without side reactions. Each saddle has a negative curvature in DFT, and was followed down on both sides. A lower path, or another reaction altogether, may exist. Any barrier between the gas and the path's start wasn't searched for in DFT. Beside those counts, a second search from 40 new starts, with another learned potential, offered DFT two further paths. The lowest product was also sought by a second search, from new starts. DFT also relaxed an adsorbed form that was built from a like step's. That gave the adsorbed complex.", "clusters": "A value “on a cluster” is the slab's in ωB97M-V, plus the named method's less ωB97M-V's on H5ClO4Si, which is cut from each structure around the reacting atoms, with H on its 2 cut bonds. A gas is its own cluster. Those runs are the DFT code's, all-electron and scalar-relativistic, with the functionals in x2c-TZVPPall with added diffuse functions, and with no counterpoise correction. CCSD(T) is on restricted Hartree–Fock orbitals, with a frozen core and frozen natural orbitals, in x2c-TZVPPall, and MP2 adds the step to x2c-QZVPPall with diffuse functions, without extrapolating. Whatever the cluster leaves out, such as most of a molecule's binding by dispersion, stays the hybrid's. As a test of the cut, the change from r²SCAN+rVV10 to ωB97M-V in the barrier differs by 0.10 eV between cluster and slab, or 10% of that value.", "zero_point_terms": "They are harmonic, from the vibrations of 9 atoms at and around the reacting bonds, with all the others held.", "warnings": "The optimiser's points go through the program's interface for dynamics, which can warn of a trajectory's energy whenever the search jumps to an unrelated structure. A real change of electronic state at a given structure shows against its single point, and is then listed as a doubt."}, "known_errors": ["Where 17 saddles from the same search were set against experiments, mostly for small molecules on silicon and metals, r²SCAN+rVV10's energy from the gas was off by 0.38 eV on average (70% of their mean size), and too low in 16. Against seven measured activation energies of eliminations from silanes, halodisilanes and germanes in the gas, r²SCAN+rVV10 with zero-point terms was off by 0.18 eV on average (8%), and missed our mark on the changes between like reactions (0.28 eV off, or about 100% of their mean size). On those molecules ωB97M-V (7%) and CCSD(T) (5%) met our marks. The highest step of one atom's removal didn't predict the measured activation energies of eight whole etches of Si and SiO₂, and missed our mark. Three of those, all by halogens or their atoms, had a stage for which no path to a stable product was found, and the other five were off by 0.8 eV on average (about 80%).", "In a random 44 steps with a whole barrier, a harder search from another seed moved that by a mean 0.04 eV (3%), and lowered no highest saddle by over 0.05 eV, but in two it found only a barrier 0.3 or 0.5 eV (5 or 48%) higher. Of eight with a partial or stray path, it lowered one by 1.05 eV (75% of those barriers' mean). Of 11 with no barrier, it gave a saddle in one. ", "Energies are electronic ones, extrapolated to no smearing, with no zero-point, thermal or entropy terms and no spin–orbit coupling. They hold for this slab and coverage, and the slab's size wasn't varied for this case."], "doubts": ["This is one patch of 1.5 nm² of one glass, whose sites differ from each other and from other patches'. It has strained small rings, and hollows about 5 Å deep."], "reacting_bonds": {"mechanism_searched": "The reacting Si atom gains Cl, and the O atom from which it parts gains H.", "site_and_mechanism": "directly", "bonds_to_form": ["Si72–Cl102", "O94–H103"], "bonds_to_break": ["Cl102–H103", "Si72–O94"]}, "outcome": "Two saddles were found on the path.", "values": [{"quantity": "barrier", "definition": "The energy of saddle 2 less that of the adsorbed complex. It's the path's largest rise from a minimum to a later saddle. The path itself starts 0.22 eV above the latter, and no barrier between those two was calculated.", "eV": {"r²SCAN+rVV10": 1.04, "CCSD(T) on a cluster": 1.07, "HSE06-D3(BJ)": 1.11, "rev-vdW-DF2": 1.12, "RPBE": 1.31, "ωB97M-V": 0.97}, "agreement": "The slab's 4 methods with dispersion span 0.15 eV, or 14% of r²SCAN+rVV10's value.", "zero_point_term_to_add_eV": {"r²SCAN+rVV10": 0.09}}, {"quantity": "saddle's energy from the gas", "definition": "The energy of saddle 2 less that of the reactants apart. It's negative where the saddle lies below the gas's level.", "eV": {"r²SCAN+rVV10": 0.51, "CCSD(T) on a cluster": 0.64, "HSE06-D3(BJ)": 0.56, "rev-vdW-DF2": 0.61, "RPBE": 1.16, "ωB97M-V": 0.53}, "agreement": "The slab's 4 methods with dispersion agree on the sign, and span 0.10 eV, or 20% of r²SCAN+rVV10's value. RPBE, without dispersion, has the same sign as r²SCAN+rVV10.", "zero_point_term_to_add_eV": {"r²SCAN+rVV10": 0.15}}, {"quantity": "reverse barrier", "definition": "The energy of saddle 2 less that of the path's end. It's the largest such rise on the way back from the path's end.", "eV": {"r²SCAN+rVV10": 0.32, "CCSD(T) on a cluster": 0.37, "HSE06-D3(BJ)": 0.25, "rev-vdW-DF2": 0.26, "RPBE": 0.17, "ωB97M-V": 0.32}, "agreement": "The slab's 4 methods with dispersion span 0.07 eV, or 22% of r²SCAN+rVV10's value.", "zero_point_term_to_add_eV": {"r²SCAN+rVV10": -0.01}}, {"quantity": "adsorption energy", "definition": "The energy of the adsorbed complex less that of the reactants apart. It's negative where the gas binds, before it reacts. Only places near the reacting sites were searched.", "eV": {"r²SCAN+rVV10": -0.53, "CCSD(T) on a cluster": -0.43, "HSE06-D3(BJ)": -0.55, "rev-vdW-DF2": -0.51, "RPBE": -0.15, "ωB97M-V": -0.44}, "agreement": "The slab's 4 methods with dispersion agree on the sign, and span 0.11 eV, or 21% of r²SCAN+rVV10's value. RPBE, without dispersion, has the same sign as r²SCAN+rVV10.", "zero_point_term_to_add_eV": {"r²SCAN+rVV10": 0.06}}, {"quantity": "reaction energy", "definition": "The energy of the products apart less that of the reactants apart. It's negative where the step releases energy. The surface after was relaxed from this path's end, and may not be in its lowest form.", "eV": {"r²SCAN+rVV10": 0.34, "CCSD(T) on a cluster": 0.36, "HSE06-D3(BJ)": 0.3, "rev-vdW-DF2": 0.34, "RPBE": 0.34, "ωB97M-V": 0.32}, "agreement": "The slab's 4 methods with dispersion agree on the sign, and span 0.04 eV, or 12% of r²SCAN+rVV10's value. RPBE, without dispersion, has the same sign as r²SCAN+rVV10.", "zero_point_term_to_add_eV": {"r²SCAN+rVV10": 0.04}}, {"quantity": "reaction energy before anything leaves", "definition": "The energy of the path's end less that of the reactants apart.", "eV": {"r²SCAN+rVV10": 0.19, "CCSD(T) on a cluster": 0.27, "HSE06-D3(BJ)": 0.31, "rev-vdW-DF2": 0.35, "RPBE": 0.98, "ωB97M-V": 0.21}, "agreement": "The slab's 4 methods with dispersion agree on the sign, and span 0.16 eV, or 84% of r²SCAN+rVV10's value. RPBE, without dispersion, has the same sign as r²SCAN+rVV10.", "zero_point_term_to_add_eV": {"r²SCAN+rVV10": 0.15}}, {"quantity": "desorption energy of what leaves", "definition": "The energy of the products apart less that of the path's end. It includes the surface's relaxation afterwards, and no barrier to it was searched for.", "eV": {"r²SCAN+rVV10": 0.15, "CCSD(T) on a cluster": 0.09, "HSE06-D3(BJ)": 0.0, "rev-vdW-DF2": -0.01, "RPBE": -0.64, "ωB97M-V": 0.12}, "agreement": "The slab's 4 methods with dispersion lie on both sides of zero, and span 0.16 eV, or 107% of r²SCAN+rVV10's value. RPBE, without dispersion, has the opposite sign to r²SCAN+rVV10.", "zero_point_term_to_add_eV": {"r²SCAN+rVV10": -0.11}}], "rate_constants": {"about": "log₁₀ of rates in s⁻¹ over one saddle at one site, by harmonic transition-state theory. Each takes its method's energies, and r²SCAN+rVV10's quantum vibrations of the atoms that the zero-point terms cover, with those under 50 cm⁻¹ raised to that. The spread is that of the methods with dispersion. It isn't the whole error, since tunnelling, other paths, anharmonic motion and the other atoms' entropy are left out. None is given where a barrier is too low for the theory, or from a molecule that the method binds by under 3kT. They haven't been checked against measurements, and aren't rates of growth or etching.", "tables": [{"of": "From the gas over saddle 2. It's for a free site and an ideal gas at 1 Torr, and holds while adsorbed molecules mostly desorb again. None is given where they would mostly fill the site.", "rates": [{"celsius": 25, "log10_per_second": {"r²SCAN+rVV10": -8.7, "CCSD(T) on a cluster": -10.9, "HSE06-D3(BJ)": -9.6, "rev-vdW-DF2": -10.5, "RPBE": -19.7, "ωB97M-V": -9.1}, "spread_in_decades": 2.2}, {"celsius": 250, "log10_per_second": {"r²SCAN+rVV10": -4.0, "CCSD(T) on a cluster": -5.2, "HSE06-D3(BJ)": -4.5, "rev-vdW-DF2": -5.0, "RPBE": -10.2, "ωB97M-V": -4.2}, "spread_in_decades": 1.2}, {"celsius": 600, "log10_per_second": {"r²SCAN+rVV10": -1.3, "CCSD(T) on a cluster": -2.1, "HSE06-D3(BJ)": -1.6, "rev-vdW-DF2": -2.0, "RPBE": -5.1, "ωB97M-V": -1.5}, "spread_in_decades": 0.8}]}, {"of": "From the adsorbed complex over saddle 2. The molecule can desorb instead, so this doesn't rank gases by how readily they react.", "rates": [{"celsius": 25, "log10_per_second": {"r²SCAN+rVV10": -7.1, "CCSD(T) on a cluster": -7.5, "HSE06-D3(BJ)": -8.2, "rev-vdW-DF2": -8.4, "RPBE": -11.5, "ωB97M-V": -5.8}, "spread_in_decades": 2.6}, {"celsius": 250, "log10_per_second": {"r²SCAN+rVV10": 1.3, "CCSD(T) on a cluster": 1.0, "HSE06-D3(BJ)": 0.6, "rev-vdW-DF2": 0.5, "RPBE": null, "ωB97M-V": 2.0}, "spread_in_decades": 1.5}, {"celsius": 600, "log10_per_second": {"r²SCAN+rVV10": 5.7, "CCSD(T) on a cluster": 5.6, "HSE06-D3(BJ)": 5.3, "rev-vdW-DF2": 5.3, "RPBE": null, "ωB97M-V": 6.2}, "spread_in_decades": 0.9}]}]}, "notes": ["The search met a form of the surface 0.02 eV below the one that it began from, and energies count from the lower. A state that doesn't share that form may be too high by about as much.", "A separate search over sites and conformers found no product of this equation alone that lies more than 0.05 eV below this path's."], "states": {"about": "All of these are r²SCAN+rVV10's, unless a key names another method. An atom's number is its place in the cell, and a bonded neighbour is any atom within about 1.3 times the sum of the covalent radii, which at a saddle can be a mere contact. Energies count from the surface before the step, with any arriving gas far away. An imaginary wavenumber is from DFT's curvature along a direction that the optimiser's model gave, so its size is a lower limit. Stiff vibrations are the harmonic ones above 1300 cm⁻¹, of the atoms around the reacting bonds alone. A slab's gap and edges are those of the whole thin slab at its k-points, surface states and underside included, so they aren't the material's own. Where a molecule has no bound empty level, its LUMO is a state of its box. The dipole is the whole cell's, and is positive where its positive end is on top.", "in_order": [{"state": "the surface before the step", "is": "a minimum", "lengths_Å": {"Si72–O94": 1.61}, "stiff_vibrations_per_cm": [3544, 3707], "bonded_neighbours_Å": {"Si72": "O94 1.61, O96 1.61, O70 1.63, O60 1.64", "O94": "H95 0.97, Si72 1.61"}, "bader_charges_e": {"Si72": 3.34, "O94": -1.47}, "gap_eV": {"r²SCAN+rVV10": 6.19, "HSE06-D3(BJ)": 7.32}, "band_edges_from_the_vacuum_eV": {"r²SCAN+rVV10": {"highest_filled": -7.92, "lowest_empty": -1.73}, "HSE06-D3(BJ)": {"highest_filled": -8.86, "lowest_empty": -1.54}}, "dipole_e_Å": -0.34}, {"state": "the arriving gas", "is": "a molecule of HCl", "lengths_Å": {"Cl102–H103": 1.28}, "stiff_vibrations_per_cm": [2974], "bonded_neighbours_Å": {"Cl102": "H103 1.28", "H103": "Cl102 1.28"}, "bader_charges_e": {"Cl102": -0.29, "H103": 0.29}, "homo_lumo_gap_eV": {"r²SCAN+rVV10": 7.77, "HSE06-D3(BJ)": 8.29}}, {"state": "the adsorbed complex", "is": "a minimum off the path, the lowest that was found with the gas whole, which may lie at another site", "energy_eV": -0.53, "lengths_Å": {"Cl102–H103": 1.34, "H103–O100": 1.62, "Cl102–H93": 2.21}, "stiff_vibrations_per_cm": [2212, 3483, 3686], "bonded_neighbours_Å": {"H93": "O92 0.97", "O100": "H101 0.98, Si79 1.64", "Cl102": "H103 1.34", "H103": "Cl102 1.34"}, "bader_charges_e": {"H93": 0.63, "O100": -1.46, "Cl102": -0.45, "H103": 0.43, "sum over the atoms from the gas": -0.02}, "gap_eV": {"r²SCAN+rVV10": 6.24, "HSE06-D3(BJ)": 7.16}, "dipole_e_Å": -0.46}, {"state": "the path's start", "is": "a minimum", "energy_eV": -0.31, "lengths_Å": {"Si72–Cl102": 3.92, "O94–H103": 1.74, "Cl102–H103": 1.31, "Si72–O94": 1.62}}, {"state": "saddle 1", "is": "a saddle", "energy_eV": 0.37, "lengths_Å": {"Si72–Cl102": 2.62, "O94–H103": 1.05, "Cl102–H103": 1.78, "Si72–O94": 1.73}, "angles_deg": {"H103–Cl102–Si72": 55, "O94–Si72–Cl102": 71, "Cl102–H103–O94": 135, "Si72–O94–H103": 99}, "imaginary_wavenumber_per_cm": 173, "stiff_vibrations_per_cm": [1423, 2367, 2944, 3593], "bonded_neighbours_Å": {"Si72": "O96 1.62, O60 1.63, O70 1.66, O94 1.73, Cl102 2.62", "O94": "H95 1.01, H103 1.05, Si72 1.73", "Cl102": "Si72 2.62", "H103": "O94 1.05"}, "bader_charges_e": {"Si72": 3.31, "O94": -1.42, "Cl102": -0.71, "H103": 0.62}, "gap_eV": {"r²SCAN+rVV10": 4.87, "HSE06-D3(BJ)": 5.7}, "dipole_e_Å": -0.42}, {"state": "intermediate 1", "is": "a minimum", "energy_eV": 0.28, "lengths_Å": {"Si72–Cl102": 2.27, "O94–H103": 0.98, "Cl102–H103": 2.13, "Si72–O94": 1.81}}, {"state": "saddle 2", "is": "a saddle", "energy_eV": 0.51, "lengths_Å": {"Si72–Cl102": 2.11, "O94–H103": 0.96, "Cl102–H103": 2.45, "Si72–O94": 2.05}, "angles_deg": {"H103–Cl102–Si72": 70, "O94–Si72–Cl102": 78, "Cl102–H103–O94": 89, "Si72–O94–H103": 115}, "imaginary_wavenumber_per_cm": 39, "stiff_vibrations_per_cm": [1609, 3643, 3705, 3826], "bonded_neighbours_Å": {"Si72": "O60 1.64, O70 1.66, O96 1.67, O94 2.05, Cl102 2.11", "O94": "H103 0.96, H95 0.97, Si72 2.05", "Cl102": "Si72 2.11", "H103": "O94 0.96"}, "bader_charges_e": {"Si72": 3.29, "O94": -1.26, "Cl102": -0.77, "H103": 0.62}, "gap_eV": {"r²SCAN+rVV10": 5.8, "HSE06-D3(BJ)": 6.76}, "dipole_e_Å": -0.4}, {"state": "the path's end", "is": "a minimum", "energy_eV": 0.19, "lengths_Å": {"Si72–Cl102": 2.04, "O94–H103": 0.97, "Cl102–H103": 3.85, "Si72–O94": 3.08}, "stiff_vibrations_per_cm": [1639, 3615, 3715, 3861], "bonded_neighbours_Å": {"Si72": "O60 1.60, O70 1.62, O96 1.63, Cl102 2.04", "O94": "H95 0.96, H103 0.97", "Cl102": "Si72 2.04", "H103": "O94 0.97"}, "bader_charges_e": {"Si72": 3.29, "O94": -1.21, "Cl102": -0.78, "H103": 0.63}, "gap_eV": {"r²SCAN+rVV10": 5.71, "HSE06-D3(BJ)": 6.81}, "dipole_e_Å": -0.17}, {"state": "the surface after the step", "is": "a minimum", "lengths_Å": {"Si72–Cl102": 2.02}, "stiff_vibrations_per_cm": [3599], "bonded_neighbours_Å": {"Si72": "O60 1.61, O96 1.63, O70 1.63, Cl102 2.02", "Cl102": "Si72 2.02"}, "bader_charges_e": {"Si72": 3.29, "Cl102": -0.78}, "gap_eV": {"r²SCAN+rVV10": 6.27, "HSE06-D3(BJ)": 7.37}, "band_edges_from_the_vacuum_eV": {"r²SCAN+rVV10": {"highest_filled": -8.06, "lowest_empty": -1.79}, "HSE06-D3(BJ)": {"highest_filled": -8.98, "lowest_empty": -1.61}}, "dipole_e_Å": -0.37}, {"state": "the leaving gas", "is": "a molecule of H₂O", "lengths_Å": {"O94–H103": 0.96}, "stiff_vibrations_per_cm": [1643, 3812, 3913], "bonded_neighbours_Å": {"O94": "H95 0.96, H103 0.96", "H103": "O94 0.96"}, "bader_charges_e": {"O94": -1.13, "H103": 0.57}, "homo_lumo_gap_eV": {"r²SCAN+rVV10": 7.22, "HSE06-D3(BJ)": 7.97}}]}, "structures": {"about": "Positions in Å of the reacting groups and the atoms that hold them, with the vacuum along +z. The minima and saddles are r²SCAN+rVV10's. The slab is periodic in its plane, so two bonded atoms may be printed a cell apart.", "the path's start": "O60 7.93 6.07 13.18; O70 9.73 7.21 14.74; Si72 8.26 6.51 14.72; O94 7.17 7.53 15.34; H95 7.13 8.47 15.11; O96 8.30 5.19 15.67; Cl102 4.44 6.21 15.50; H103 5.58 6.85 15.54", "saddle 1": "O60 7.96 6.05 13.15; O70 9.61 7.15 14.74; Si72 8.13 6.39 14.73; O94 7.24 7.74 15.37; H95 7.30 8.71 15.11; O96 8.36 5.17 15.78; Cl102 5.60 5.71 14.96; H103 6.28 7.31 15.35", "saddle 2": "O60 7.98 5.97 13.11; O70 9.75 6.84 15.00; Si72 8.36 6.00 14.70; O94 7.64 7.90 14.97; H95 7.96 8.78 14.69; O96 8.96 4.46 14.97; Cl102 6.61 5.65 15.83; H103 6.69 7.98 15.05", "the path's end": "O60 8.14 5.93 13.03; O70 9.85 6.54 15.11; Si72 8.62 5.66 14.53; O94 8.84 8.72 14.19; H95 9.16 8.49 15.07; O96 9.13 4.12 14.68; Cl102 7.03 6.02 15.77; H103 8.17 9.40 14.34"}, "run_times": ["search for the step's paths with the learned potential PET-MAD and D3(BJ) (103 atoms): 6,654 s on 16 vCPUs (AMD EPYC).", "starts for a second search with the learned potential PET-MAD and D3(BJ) (103 atoms): 539 s on 8 vCPUs (AMD EPYC).", "searches for saddles and their ends with a learned potential, and not DFT (103 atoms): 61 s on one shared H100.", "single points on a second search's paths with the learned potential PET-MAD and D3(BJ) (103 atoms): 222 s on 4 vCPUs (AMD EPYC).", "r²SCAN+rVV10 relaxation, with the learned potential PET-MAD choosing the steps, 12 runs (100 to 103 atoms): 41 to 309 s each on 16 vCPUs (AMD EPYC, AMD EPYC 9755, Intel Xeon, Intel Xeon 6975P-C).", "r²SCAN+rVV10 single point, with a search for lower electronic states, 17 runs (100 to 103 atoms): 39 to 127 s each on 16 vCPUs (AMD EPYC, AMD EPYC 9755, Intel Xeon).", "r²SCAN+rVV10 relaxation of a molecule in the DFT code, with the learned potential PET-MAD choosing the steps, 2 runs (2 to 3 atoms): 11 to 28 s each on 8 vCPUs (AMD EPYC, Intel Xeon).", "r²SCAN+rVV10 single point of a molecule in the DFT code, with a search for lower electronic states, 2 runs (2 to 3 atoms): 15 to 23 s each on 8 vCPUs (AMD EPYC).", "r²SCAN+rVV10 search for saddles and their ends in the DFT code, with the learned potential PET-MAD choosing the steps (103 atoms): 1,012 s on 16 vCPUs (AMD EPYC).", "search for the lowest product with the learned potential PET-MAD and D3(BJ) (103 atoms): 480 s on 16 vCPUs (AMD EPYC).", "first guesses at the step's saddles with the learned potential PET-MAD and D3(BJ) (103 atoms): 485 s on 16 vCPUs (AMD EPYC).", "relaxations with a learned potential, and not DFT (100 atoms): 18 s on one shared H100.", "checks of the proposed structures with the learned potential PET-MAD and D3(BJ) (103 atoms): 57 s on 8 vCPUs (AMD EPYC).", "rev-vdW-DF2 single point of a molecule in the DFT code, with a search for lower electronic states, 2 runs (2 to 3 atoms): 12 to 14 s each on 8 vCPUs (AMD EPYC, Intel Xeon).", "RPBE single point of a molecule in the DFT code, with a search for lower electronic states, 2 runs (2 to 3 atoms): 6 to 22 s each on 8 vCPUs (AMD EPYC, Intel Xeon).", "HSE06-D3(BJ) single point of a molecule in the DFT code, with a search for lower electronic states, 2 runs (2 to 3 atoms): 14 s each on 8 vCPUs (AMD EPYC, Intel Xeon).", "ωB97M-V single point of a molecule in the DFT code, with a search for lower electronic states, 2 runs (2 to 3 atoms): 33 to 52 s each on 8 vCPUs (AMD EPYC, Intel Xeon).", "rev-vdW-DF2 single point, with a search for lower electronic states (101 atoms): 60 s on 16 vCPUs (AMD EPYC 9755).", "RPBE single point, with a search for lower electronic states (101 atoms): 39 s on 16 vCPUs (AMD EPYC 9755).", "HSE06-D3(BJ) single point, with a search for lower electronic states (101 atoms): 12 s on one H100.", "ωB97M-V single point, with a search for lower electronic states (101 atoms): 22 s on one H100.", "rev-vdW-DF2 single points on 5 structures in the DFT code, with a search for lower electronic states (103 atoms): 301 s on 16 vCPUs (AMD EPYC 9755).", "RPBE single points on 5 structures in the DFT code, with a search for lower electronic states (103 atoms): 183 s on 16 vCPUs (AMD EPYC 9755).", "HSE06-D3(BJ) single points on 5 structures in the DFT code, with a search for lower electronic states (103 atoms): 65 s on one H100.", "ωB97M-V single points on 5 structures in the DFT code, with a search for lower electronic states (103 atoms): 110 s on one H100.", "r²SCAN+rVV10 force constants by finite differences in the DFT code, 6 runs (100 to 103 atoms): 202 to 645 s each on 16 vCPUs (AMD EPYC, AMD EPYC 9755, Intel Xeon).", "r²SCAN+rVV10 force constants by finite differences in the DFT code, 2 runs (2 to 3 atoms): 27 to 51 s each on 8 vCPUs (AMD EPYC, Intel Xeon).", "single points of a molecule or a capped cluster in HSE06-D3(BJ), ωB97M-V, r²SCAN+rVV10, in a triple-zeta basis, in the DFT code, 8 runs (2 to 11 atoms): 3 to 10 s each on 8 vCPUs (AMD EPYC, AMD EPYC 9755, Intel Xeon).", "CCSD(T) of a molecule or a capped cluster in a triple-zeta basis, with MP2 in a quadruple-zeta one, in the DFT code, 4 runs (2 to 9 atoms): 3 to 44 s each on 8 vCPUs (AMD EPYC, AMD EPYC 9755, Intel Xeon).", "CCSD(T) of a molecule or a capped cluster in a triple-zeta basis, with MP2 in a quadruple-zeta one, in the DFT code, 4 runs (11 atoms): 16 to 29 s each on 16 vCPUs (AMD EPYC, AMD EPYC 9755)."]}